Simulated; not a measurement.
{"formula": "CaMn2I6", "space_group": "P-31m", "property": "magnetic ordering temperature, exchange couplings and magnons", "method": {"name": "r²SCAN+U+rVV10 (U = 1.7 eV on Mn) fit to collinear orders' energies, with a classical Monte Carlo", "program": "The DFT code and UppASD 6.0.2", "known_error": "On oxides and fluorides with a U it was mostly too low, and came within a quarter of the measured ordering temperature for 7 of 9 in our first test but only 1 of 11 in a second, where it gave 0.1 to 2 times the measured one, and it was far too high for a ferromagnetic iodide."}, "notes": ["The couplings are from the energies of collinear orders, with the relaxed crystal held. 12 runs were made, in cells of up to 18 atoms. The k-meshes have 18 to 36 points.", "The magnons are from linear spin-wave theory without anisotropy.", "The Curie–Weiss temperature is much rougher than an ordering temperature, and can have the wrong sign where couplings compete.", "A coupling's neighbours are the number of such pairs that an atom of its first site has, on average.", "With the same couplings, quantum spins S would have mean-field and Curie–Weiss temperatures (S + 1)/S times as large as these classical ones.", "With a U the couplings and magnons may still be too strong. Classical spins order too low, which can hide that in the temperature.", "The values leave out spin–orbit coupling.", "The remaining notes are on the crystal's structure and ground state.", "In our tests on five chlorides and bromides, the gap in r²SCAN with a U was up to 1.5 eV too narrow.", "With spin–orbit coupling a gap in r²SCAN+U+rVV10 is usually too narrow, so it needn't be nearer the real one than the gap without.", "r²SCAN+U+rVV10 can choose the wrong magnetic order, or give one to a crystal that really has none."], "caution": "Some of these results are doubtful; see the notes after them.", "structure": {"cell": {"a": 7.362, "c": 6.933}, "sites": [["Ca", "1a", 0, 0, 0], ["Mn", "2c", "1/3", "2/3", 0], ["I", "6k", 0.3513, 0, 0.2456]], "relaxed_in": "r²SCAN+U+rVV10 (U = 1.7 eV on Mn)", "starting_structure": "a guess, made by putting other elements into another crystal's structure, and relaxing or resizing it with learned potentials"}, "values": {"neel_temperature_K": 5.6, "mean_field_temperature_K": 11, "curie_weiss_temperature_K": 6.0, "model_keeps_the_order": true, "magnon_bandwidth_meV": 2.4, "fastest_magnon_speed_km_per_s": 0.28, "slowest_magnon_speed_km_per_s": 0.12, "mean_spins_with_what_they_induce_μB": {"Mn": 5.0}, "chief_couplings": [{"pair": "Mn–Mn", "distance_Å": 4.25, "neighbours": 3, "spins": "parallel", "J_meV": 1.01}, {"pair": "Mn–Mn", "distance_Å": 6.93, "neighbours": 2, "spins": "opposed", "J_meV": -0.17}, {"pair": "Mn–Mn", "distance_Å": 7.36, "neighbours": 6, "spins": "parallel", "J_meV": -0.08}, {"pair": "Mn–Mn", "distance_Å": 8.13, "neighbours": 6, "spins": "opposed", "J_meV": -0.06}, {"pair": "Mn–Mn", "distance_Å": 8.5, "neighbours": 3, "spins": "parallel", "J_meV": -0.12}]}, "ground_state": {"method": "r²SCAN+U+rVV10", "program": "dft", "energy_above_hull_meV_per_atom": 11, "magnetic_order": "antiferromagnetic"}, "notes_on_the_results": {"notes": ["They are fitted to E = −Σ J e·e over pairs of unit vectors, so a positive J favours parallel spins. There are 5 couplings, out to 8.5 Å, which take in those of longer bonds. The fit misses the energies by 0.13 meV per spin, where those energies span 3.1 meV per spin. So large a misfit could hide weak couplings that matter, so the results are rough.", "All of one atom's couplings add up to: Mn +2.90 meV. In such a sum each counts as positive where it favours this order. In the model, parallel spins lie 0.68 meV per spin above this order, with the structure held.", "In the model this order is stable against every small turn, so no spiral, canting or other order lies lower.", "The remaining notes are on the crystal's structure and ground state.", "The ground state's band edges weren't searched for again with spin–orbit coupling, so its gap with that may be too wide."]}, "run_times": {"this_property": ["r²SCAN+U+rVV10 single point, 5 runs (spin-polarised): from 15 s (9 atoms, 36 k-points) to 23 s (18 atoms, 18 k-points) on 4 vCPUs (Intel Xeon), summing to 1.7 min.", "r²SCAN+U+rVV10 single point, 7 runs (18 atoms, 18 k-points, spin-polarised): 7 to 22 s each on 16 vCPUs, summing to 91 s.", "UppASD, classical Heisenberg Monte Carlo temperature scan with the model's ground state and spin waves (4 spins and 40 couplings per cell, supercells of some thousands of spins): 17 s on 16 vCPUs (AMD EPYC).", "Together these used 36 vCPU-minutes."]}}